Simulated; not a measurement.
{"formula": "Rb4Cu2BiSb", "space_group": "Amm2", "property": "band gap", "method": {"name": "HSE06, without phonons or spin–orbit coupling, but for the values that name the coupling", "program": "dft", "known_error": "In our tests on 56 compounds of Tl, Pb or Bi, HSE06 without spin–orbit coupling missed the measured gap by 0.5 eV on average, and was usually too wide."}, "notes": ["The change that spin–orbit coupling makes to the gap is from HSE06 made self-consistent with it.", "In our tests on 16 gaps under 4 eV, HSE06 with the coupling was 0.2 eV narrower than measured on average, and it can be 1 eV narrower in an ionic crystal.", "Coordinates of k are in the reciprocal axes of the conventional cell."], "structure": {"cell": {"a": 6.554, "b": 11.069, "c": 7.924}, "sites": [["Rb", "4d", 0, 0.162, 0], ["Rb", "4e", 0.5, 0.1692, 0.334], ["Cu", "4c", 0.2791, 0, 0.6729], ["Bi", "2a", 0, 0, 0.4424], ["Sb", "2b", 0.5, 0, 0.9276]], "relaxed_in": "r²SCAN+rVV10", "starting_structure": "a calculated one from the Open Quantum Materials Database"}, "values": {"band_gap_eV": 1.44, "gap_type": "indirect", "valence_top_at": "zone-boundary point k = (0.5, 0.5, 0.5)", "conduction_bottom_at": "Γ", "least_direct_gap_eV": 1.57, "least_direct_gap_at": "Γ", "band_gap_with_spin_orbit_eV": 1.23, "least_direct_gap_with_spin_orbit_eV": 1.46}, "ground_state": {"method": "r²SCAN+rVV10", "program": "dft", "energy_above_hull_meV_per_atom": 59, "band_gap_eV": 1.19, "band_gap_with_spin_orbit_eV": 1.03, "magnetic_order": "none"}, "run_times": {"this_property": ["HSE06 single point (8 atoms, 64 k-points): 41 s on 16 vCPUs (Intel Xeon).", "HSE06 single point with band energies (8 atoms, 3×3×3 k-mesh, bands at 2 k-points): 14 s on 16 vCPUs (Intel Xeon).", "HSE06+SOC single point with band energies (8 atoms, 3×3×3 k-mesh, bands at 2 k-points): 2.2 min on 16 vCPUs (Intel Xeon).", "Together these used 50 vCPU-minutes."]}}